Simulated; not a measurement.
{"formula": "Pb4Os6O19", "space_group": "I23", "property": "magnetic moments under pressure", "method": {"name": "r²SCAN, from cells of slightly less and more volume with the shape and atoms relaxed, at 0 K", "program": "dft", "known_error": "In our tests of r²SCAN on three strongly magnetic metals, the net moment's fall with pressure was within 12% of the measured one in two of them, but three times too small in YFe₂, and in 29 crystals whose d ln m/d ln V was 1 or more, another meta-GGA found no magnetic order in half, and typically differed by a factor of two in the rest."}, "notes": ["The values leave out spin–orbit coupling.", "The remaining notes are on the crystal's structure and ground state.", "Without a U, r²SCAN can turn an insulating oxide or halide with moments into a metal.", "The magnetic orders were compared without spin–orbit coupling, which is strong on Os, and can change which is lowest.", "r²SCAN can give a metal moments that are too large, or that the real one lacks, and can choose the wrong order."], "values": {"log_moment_slope_with_log_volume": 2.18, "hydrostatic_bulk_modulus_GPa": 134}, "structure": {"cell": {"a": 9.211}, "sites": [["Pb", "8c", 0.1486, 0.1486, 0.1486], ["Os", "12e", 0.1403, 0.5, 0], ["O", "2a", 0, 0, 0], ["O", "12d", 0.3353, 0, 0], ["O", "24f", 0.0035, 0.2898, 0.6445]], "relaxed_in": "r²SCAN", "starting_structure": "a calculated one from the Alexandria database"}, "ground_state": {"method": "r²SCAN", "program": "dft", "energy_above_hull_meV_per_atom": 2, "magnetic_order": "antiferromagnetic"}, "notes_on_the_results": {"notes": ["With 2% less and more volume (steps of 0.02 in ln V), and the shape and atoms relaxed, in the same magnetic order, the pressure changes by +2.75 and −2.62 GPa, which is a bulk modulus of 134 GPa.", "The integral of the spin density's size, which is 0.23 μB per atom, changes by −5.01% when squeezed and by +3.71% when stretched, so d ln m/d ln V is 2.18.", "The remaining notes are on the crystal's structure and ground state.", "Spin–orbit coupling takes the ground state's density of states at the Fermi level from 0.12 to 0.23 per eV per atom."]}, "run_times": {"this_property": ["r²SCAN relaxation in a fixed cell, 3 runs (58 atoms, 128 k-points, spin-polarised): from 57 s (3 steps) to 99 s (6 steps) on 16 vCPUs (AMD EPYC), summing to 4.2 min."]}}